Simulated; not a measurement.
{"formula": "La2RhIn", "space_group": "Cmcm", "property": "plasma frequency and Fermi velocity", "method": {"name": "r²SCAN", "program": "The DFT code and BoltzTraP2 26.3.1", "known_error": "In our tests on 28 metals, its plasma frequencies missed the measured ones by 13% in the median and were mostly too high, most of all in the magnets Fe and FeSn, at 1.7 and 2.6 times the measured."}, "notes": ["BoltzTraP2 interpolated the bands from 2760 irreducible k-points. The sums over the Fermi surface are at 300 K, without spin–orbit coupling. The plasma frequency is Drude's, unscreened. All electrons are taken to have one mean free path λ, which isn't calculated. Correlations that make electrons heavier are left out."], "caution": "The crystal's structure or ground state is in some doubt; see the notes after the results.", "values": {"plasma_frequency_eV": 3.29, "rms_fermi_velocity_1e5_m_per_s": 4.16, "resistivity_times_mean_free_path_1e-16_ohm_m2": 21.8, "lowest_plasma_frequency_eV": 1.86, "highest_plasma_frequency_eV": 4.13, "resistivity_times_mean_free_path_along_best_axis_1e-16_ohm_m2": 16.1, "resistivity_times_mean_free_path_along_worst_axis_1e-16_ohm_m2": 47.7}, "structure": {"cell": {"a": 4.045, "b": 15.481, "c": 7.38}, "sites": [["La", "8f", 0, 0.1423, 0.0016], ["Rh", "4c", 0, 0.3148, 0.25], ["In", "4c", 0, 0.4976, 0.25]], "relaxed_in": "r²SCAN", "starting_structure": "a calculated one from the Alexandria database"}, "ground_state": {"method": "r²SCAN", "program": "dft", "energy_above_hull_meV_per_atom": 31, "magnetic_order": "none"}, "notes_on_the_results": {"notes": ["The plasma frequency is 4.13 eV along c, 3.45 along a and 1.86 along b, with a root mean square of 3.29. On their own k-mesh, these sums have 0.69 states per eV and atom at the Fermi level.", "The resistivity times λ is 16.1 × 10⁻¹⁶ Ω m² along c, 18.5 along a and 47.7 along b, with a harmonic mean of 21.8.", "The remaining notes are on the crystal's structure and ground state.", "Another structure of this formula, one built by analogy with a form of La₂RhTl, in space group Pnma, lies 26 meV per atom below the crystal."]}, "run_times": {"this_property": ["r²SCAN single point with band energies (8 atoms, 192 k-points, bands at 80 k-points): 32 s on 4 vCPUs (Intel Xeon).", "r²SCAN single point with band energies, 9 runs (8 atoms, 192 k-points): from 10 s (bands at 320 k-points) to 57 s (bands at 1,122 k-points) on 16 vCPUs, summing to 4.2 min.", "BoltzTraP2, band interpolation and Boltzmann transport, 5 runs (8 atoms, 7 bands): from 4 s (80 irreducible k-points) to 50 s (2,760 irreducible k-points) on 4 vCPUs (AMD EPYC), summing to 73 s.", "Together these used 75 vCPU-minutes."]}}